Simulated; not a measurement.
{"fragment": "Ti(CH3NCH2)", "formula": "TiC2H5N", "face": "C54-TiSi₂(131)", "about": "Part of a network of reactions for the thermal atomic layer deposition of TiSi2 on itself. The slab was cut from the crystal at rev-vdW-DF2's lattice (a = 4.805, b = 8.267, c = 8.541 Å), and is 7.5 Å thick, with its lowest 50% of atoms held and Si and Ti outermost. In rev-vdW-DF2 its surface energy is 10% above that of the lowest face that was tried, (111), at chemical potentials midway between those of the film's equilibria with its two neighbouring solids. In rev-vdW-DF2's tests of this slab with Cl, CO and an adatom, a finer k-mesh than the energies' moved an energy of adsorption by up to 0.01 eV (0.8%), a wider cell (where the site was the same) by 0.008 eV (0.5%), and more held layers by 0.01 eV (0.7%), where the percentages are of those energies' mean size. By rev-vdW-DF2's static energies this ending would take up more Si even at the film's Si-poor limit, so a lone fragment here binds to a face that would probably be partly covered. The film is taken to be this form of the crystal, though it may grow in another, or be amorphous.", "method": "Plane-wave PAW DFT. rev-vdW-DF2 made the structures and vibrations, from starts that learned potentials proposed, and r²SCAN+rVV10, optB88-vdW and RPBE are single points on those structures. optB88-vdW is close kin to rev-vdW-DF2, so their agreement shows little, and RPBE has no dispersion, so it binds large fragments too weakly. A star marks what is adsorbed. Each fragment is alone in its cell on a clean face, where a film that grows is crowded and rough. Energies are electronic, with no zero-point energy unless they say so. The slab is Ti24Si48, with its lowest 36 atoms held, in a cell of 1.11 nm² by 25 Å, with a dipole correction. Its k-mesh is 2×2 shifted for structures and 3×3 shifted for energies, which are extrapolated from a Gaussian smearing of 0.2 eV. Each energy had a search for lower electronic states. rev-vdW-DF2's also tested for a magnet, and the other methods have spin only where it found one. Free molecules and solids were relaxed in rev-vdW-DF2 too, in cells and meshes of their own, and each method has one cutoff for them and the slab. Atoms count as bonded within 1.22 times the sum of their covalent radii plus 0.1 Å, and hollows of different stacking aren't told apart. Wavenumbers are with the slab held still, so by the reduced mass the stretch of a bond to one of its atoms is too low, by up to about half where that atom is much the lighter.", "search": "The learned potential PET-MAD relaxed 112 starts, which were made by docking it at random sites. It then tried 64 changes to the lowest. Another learned potential relaxed 144 more starts. DFT relaxed 5 of the proposed structures.", "known_errors": ["Against 9 binding energies of H, O and small molecules on Ru, Rh and Ir, derived from measurements, the mean absolute error was 0.33 eV (29% of the mean size) in rev-vdW-DF2, 0.49 (43%) in r²SCAN+rVV10, 0.33 (29%) in optB88-vdW and 0.29 (25%) in RPBE. In rev-vdW-DF2, all of them were too strong. RPBE's error is mostly that of NH₃ and two alkanes, which it binds too weakly or not at all. In rev-vdW-DF2, 7 differences between them of over 0.2 eV (0.61 on average) were 25% off, and 100% had the right sign. So rev-vdW-DF2 missed our pass mark (0.2 eV and 25%, with differences under 50% off and 85% right in sign). Trends between faces are barely tested. No measured case had a halogen, a precursor or a large ligand, or was on Mo or a compound.", "In all 26 whole reactions that were checked against tabulated enthalpies (of metal halides, carbonyls and RuO₄), all four methods put the way from the gaseous precursor to the film too far uphill, by a mean 1.6 to 1.9 eV a molecule (47% to 57% of the mean size). Their spread doesn't show this error, and how it's shared among the steps is unknown.", "A random 75 early fragments were searched again, about three times as hard and from another seed. In rev-vdW-DF2 that found a state over 0.1 eV lower (3% of a mean formation energy) in 6 of them, by at most 0.8 eV. The larger ones among them had had about 50 to 65 starts on PET-MAD, where later ones have 112."], "formation_energy_eV": {"reaction": "Ti(solid) + 2 CH4(g) + NH3(g) → Ti(CH3NCH2)* + 3 H2(g)", "rev-vdW-DF2": 0.81, "r²SCAN+rVV10": 0.96, "optB88-vdW": 0.72, "RPBE": 1.79, "range": "1.07 eV, 100% of their mean size (0.24 eV without RPBE)", "signs": "agree"}, "in_rev-vdW-DF2": {"bonded": "Ti to 4 Si and 2 Ti; N to 1 Ti", "bonds_to_the_slab_Å": {"Ti1–Si(s)": [2.38, 2.55, 3.01, 3.11], "Ti1–Ti(s)": [2.93, 3.04], "N5–Ti(s)": [2.08]}, "own_bonds_Å": {"Ti1–C2": 2.12, "C2–H3": 1.1, "C2–H4": 1.09, "Ti1–N5": 2.11, "C2–N5": 1.44, "N5–C6": 1.48, "C6–H7": 1.1, "C6–H8": 1.11, "C6–H9": 1.1}, "bader_charge_e": 0.38, "bader_charges_e": {"Ti1": 1.25, "C2": -0.01, "H3": -0.01, "H4": 0.02, "N5": -1.19, "C6": 0.3, "H7": 0.02, "H8": -0.02, "H9": 0.0}, "work_function_eV": {"clean": 4.38, "with_it": 3.97}, "d_band_centre_of_the_bonded_atoms_when_clean_eV": 1.09, "largest_move_of_a_slab_atom_Å": 0.37, "wavenumbers_cm-1": "76 95 117 156 186 237 241 269 395 471 499 563 839 936 1043 1076 1131 1186 1384 1412 1428 1430 2871 2943 2946 2994 3051", "poses_and_their_eV_above_it_on_the_structures_mesh": [["Ti to 4 Si and 2 Ti; N to 1 Ti", 0.0], ["Ti to 3 Si and 2 Ti; C to 1 Ti", 0.02], ["Ti to 3 Si and 2 Ti; N to 1 Ti", 0.06], ["Ti to 3 Si and 2 Ti; C to 1 Ti", 0.08], ["Ti to 4 Si and 2 Ti; C to 1 Ti", 0.09]], "structure_Å": "Ti1 0.00 0.00 1.42; C2 -0.07 -1.50 2.92; H3 0.17 -1.19 3.95; H4 -0.83 -2.28 2.88; N5 1.08 -1.68 2.08; C6 2.35 -1.43 2.80; H7 2.55 -2.26 3.50; H8 2.29 -0.49 3.39; H9 3.19 -1.35 2.09; Ti(s) -1.99 1.01 -0.64; Si(s) 0.53 -0.15 -0.90; Si(s) 2.04 1.75 0.07; Si(s) -1.57 -1.44 0.03; Ti(s) 1.07 -2.41 0.14; Si(s) -0.37 2.78 0.07"}, "run_times": ["a search for a fragment's poses with the learned potential PET-MAD (81 atoms): 485 s on 16 vCPUs (Intel Xeon).", "relaxations with a learned potential, and not DFT (81 atoms): 19 s on one shared H100.", "rev-vdW-DF2 relaxation of a slab, 6 runs (72 to 81 atoms): 31 to 797 s each on 16 vCPUs (AMD EPYC, Intel Xeon).", "rev-vdW-DF2 single point on a slab, with a search for lower electronic states, 4 runs (72 to 81 atoms): 14 to 579 s each on 16 vCPUs (AMD EPYC, Intel Xeon).", "r²SCAN+rVV10 single point on a slab, with a search for lower electronic states, 2 runs (72 to 81 atoms): 104 to 255 s each on 16 vCPUs (AMD EPYC, Intel Xeon).", "optB88-vdW single point on a slab, with a search for lower electronic states, 2 runs (72 to 81 atoms): 31 to 44 s each on 16 vCPUs (AMD EPYC).", "RPBE single point on a slab, with a search for lower electronic states, 2 runs (72 to 81 atoms): 40 to 88 s each on 16 vCPUs (Intel Xeon).", "rev-vdW-DF2 force constants of an adsorbate by finite differences in the DFT code, 2 runs (81 atoms): 336 to 404 s each on 16 vCPUs (AMD EPYC)."]}